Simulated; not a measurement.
{"formula": "ScSe2", "space_group": "C2/m", "property": "point defect", "of": {"defect": "F on Se's site", "site": ["Se", "4i", 0.459, 0, 0.7884]}, "method": {"name": "r²SCAN supercell at one k-point, searched from several starting structures in PBEsol, corrected for its size, and set against HSE06's band edges", "program": "VASP 6.6.1, with our DFT code for the band edges and the permittivity, and pydefect 0.10.1 for the correction"}, "notes": ["Charges from +1 to −1 were calculated, in a supercell of 48 atoms whose images lie 9.5 Å apart. There, at one mean-value k-point, away from Γ, VASP relaxed eleven defect structures with PBEsol, and then, with r²SCAN, the best at each charge that the defect held. A relaxation stops, often at its first step in the second functional, once it is predicted to gain under 4 meV more in the first or 8 meV in the second, and that gain is counted. One that runs out of steps may have up to 50 meV left. The size correction (after Kumagai and Oba) uses a static permittivity of 12 to 24 by axis. Of two sites it is on the one that is lowest at a charge of +1, by 0.01 eV in PBEsol. Its other charges were started only there, and on another site its levels may differ.", "Only the nearest neighbours are listed, so longer bonds may be left out."], "caution": "Some of these results are doubtful; see the notes after them.", "structure": {"cell": {"a": 14.258, "b": 3.891, "c": 5.368, "beta": 99.61}, "sites": [["Sc", "4i", 0.1761, 0, 0.2168], ["Se", "4i", 0.1872, 0, 0.7228], ["Se", "4i", 0.459, 0, 0.7884]], "relaxed_in": "r²SCAN", "starting_structure": "a calculated one from the Alexandria database"}, "values": {"host_band_gap_eV": 0.9, "stable_charges": null, "transition_levels": [{"charges": "0/-1", "above_valence_band_eV": null, "below_conduction_band_eV": null}], "formation_energy_with_fermi_level_at_valence_band_top_eV": {"0": null, "-1": 0.84}, "formation_energy_with_fermi_level_in_mid_gap_eV": null, "growth_for_these_energies": {"favours_the_defect": "most", "chemical_potentials_from_elements_at_0_K_eV": {"F": -4.03, "Se": 0.0}, "in_equilibrium_with": ["the phases into which the crystal would decompose, in its place", "elemental Se", "solid Sc₂Se₃ from the Materials Project", "solid ScF₃ from the Materials Project"]}}, "ground_state": {"method": "r²SCAN", "program": "our DFT code", "energy_above_hull_meV_per_atom": 58, "magnetic_order": "none"}, "notes_on_the_results": {"notes": ["Aligned by the mean electrostatic potential, HSE06's valence-band top lies 0.21 eV below r²SCAN's, and its conduction-band bottom 0.27 eV above r²SCAN's, whose gap is 0.41 eV with the supercell's settings. Unless it is said below, a deep level stays put while those edges move, so its depth changes by that edge's shift.", "At a charge of −1, it has 2 Sc at 2.03 Å, where Se had 1 Se at 2.38 Å and 2 Sc at 2.73 Å (of which 1 Se is now 2.93 Å away), and lies 0.9 Å off the site.", "These energies put the crystal 58 meV per atom above its competing phases of other formulas, so it is taken as level with them, which narrows the chemical potentials' range or fixes them.", "By a count of its electrons it could be a donor, but no run at a positive charge gave a state that is counted. r²SCAN's valence band lies above HSE06's, and may cover a donor level. So any level near that band may be wrong, and a positive charge may be stable. The hole at a charge of 0 may then be deep, so that charge's energy and levels aren't settled. That charge may be the lowest in mid-gap, so the energy there isn't settled.", "These numbers aren't settled, and are only for information. The charges that came out stable are 0 and −1. With the Fermi level at the valence-band top, the formation energy came out at 0.82 eV at a charge of 0. Counted from the valence-band top, the runs put the level (0/−1) at 0.02 eV. In mid-gap the formation energy came out at 0.39 eV.", "F₂ is taken as no richer than at 1000 K and 1 bar, and all else is at 0 K. With the Fermi level less than 0.06 eV below the conduction-band bottom its energy is below zero, so it would form until it had pushed the Fermi level back. No growth is in equilibrium with so unstable a crystal. Its own atoms' chemical potentials are on average 0.06 eV higher than those that are used, and one element's may be many times that, which would shift the formation energies, but not the levels.", "The remaining notes are on the crystal's structure and ground state.", "In r²SCAN, a gap as narrow as this crystal's is often half the real one, or less."], "on_the_method": {"known_error": "Twenty donors' levels were 0.15 eV from measured ones on average, but the seven deeper than 0.1 eV were 0.4 off and the worst 1.4; formation energies were 0.5 eV off for Schottky and Frenkel pairs, nearly all in halides, and a like calculation of neutral oxygen vacancies was 0.8 eV off."}}, "run_times": {"this_property": ["Our DFT code, r²SCAN single point (6 atoms, 72 k-points): 6 s on 4 vCPUs (AMD EPYC).", "Our DFT code, HSE06 single point with band energies (6 atoms, 135 k-points, bands at 6 k-points): 2.0 min on 16 vCPUs (AMD EPYC).", "Our DFT code, r²SCAN single point with band energies (6 atoms, 144 k-points, bands at 4 k-points): 7 s on 4 vCPUs (AMD EPYC).", "Our DFT code, r²SCAN DFPT Γ-point phonons, permittivity and Born charges with their ground state (6 atoms, 162 k-points, further k-points of its own for the field's response): 33 s on 16 vCPUs (AMD EPYC).", "pydefect, finite-size charge corrections, 18 runs: 2 to 4 s each on 4 vCPUs (AMD EPYC), summing to 49 s.", "Its runs, timed or not, include those on the perfect crystal, and any on an element, but not those behind its hull of competing phases."]}}